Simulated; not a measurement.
{"formula": "Ir4Zn5", "space_group": "I4/mmm", "property": "Bader charges", "method": {"name": "r²SCAN, with Bader's analysis of the density", "program": "our DFT code", "known_error": "In our tests on over 100 crystals, our DFT code's and VASP's mean charges of an element differed by 0.01 e in the median, and by about 0.3 e at most, in perchlorates, where our DFT code's match a calculation with all the electrons."}, "notes": ["Sites are numbered by element in the order of the structure's list, and are given only where an element's atoms differ by 0.05 e or more.", "A Bader charge is not an oxidation state: in a salt it's usually smaller, and in an alloy it also counts how the atoms share the space.", "Our own script averages the atoms' charges, and gives any maximum of the density on a bond between two like atoms of a non-metal or metalloid to those atoms.", "Electrons between the atoms, as in an electride, count as an atom's unless the density has a maximum there.", "The values leave out spin–orbit coupling."], "structure": {"cell": {"a": 7.979, "c": 3.888}, "sites": [["Ir", "8i", 0.3304, 0, 0], ["Zn", "2a", 0, 0, 0], ["Zn", "8h", 0.3306, 0.3306, 0]], "relaxed_in": "r²SCAN", "starting_structure": "a calculated one from the Alexandria database"}, "values": {"mean_charges_e": {"Ir": -0.53, "Zn": 0.42}, "charges_of_unlike_sites_e": {"Zn1": 0.33, "Zn2": 0.45}, "mean_basin_volumes_Å3": {"Ir": 17.1, "Zn": 11.0}}, "ground_state": {"method": "r²SCAN", "program": "our DFT code", "energy_above_hull_meV_per_atom": 96, "magnetic_order": "none"}, "run_times": {"this_property": ["Our DFT code, r²SCAN single point with Bader charges (9 atoms, 1,029 k-points): 48 s on 4 vCPUs (Intel Xeon)."]}}